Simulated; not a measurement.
{"formula": "Ni2AsSe3", "space_group": "P-3m1", "property": "magnetic ground state among collinear orders", "method": {"name": "r²SCAN+rVV10", "program": "dft", "known_error": "On metals of V to Ni other than oxides and halides in our tests, it told rightly whether a magnet has a net moment or is an antiferromagnet in 82 of 96, made strong magnets' net moments 14% too large on average, and gave moments to 13 of 22 that have no magnetic order. Its competing phases and elements may have used any of our builds. Put on one zero, their energies agreed within 0.13 meV per atom in nine of ten, but about one magnetic run in fifty ended in another state."}, "values": {"magnetic_order": "none", "kind_of_order_is_decided_in_this_method": true, "net_moment_μB_per_formula_unit": 0.0}, "structure": {"cell": {"a": 7.128, "c": 4.752}, "sites": [["Ni", "1a", 0, 0, 0], ["Ni", "3e", 0.5, 0, 0], ["As", "2d", "1/3", "2/3", 0.2661], ["Se", "6i", 0.1718, 0.8282, 0.7521]], "relaxed_in": "r²SCAN+rVV10", "starting_structure": "a calculated one from the Alexandria database"}, "ground_state": {"method": "r²SCAN+rVV10", "program": "dft", "energy_above_hull_meV_per_atom": 76}, "notes_on_the_results": {"notes": ["Weak moments appear on a coarse mesh of k-points, but not on the finest."]}}